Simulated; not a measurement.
{"formula": "Sr6PtAu5", "space_group": "Cmmm", "property": "orbital make-up of the electronic states", "method": {"name": "r²SCAN, with Löwdin's projections of the states", "program": "our DFT code", "known_error": "In our tests on 61 crystals, our DFT code and VASP agreed within 0.05 eV on a centre and 1 point on a share nine times in ten, but another choice of orbitals often changes a share by 10 to 60% of itself, and typically moves a centre by 0.1 eV, or by 0.3 for an early metal's d and 0.7 for a metal's p."}, "notes": ["Our DFT code projects the states on free atoms' orbitals, made orthogonal by Löwdin's method, and our own script averages over energy, so counts and shares are approximate.", "A shell's centre is the mean energy of the middle 80% of its filled states, over all its element's atoms, and its marks are the means around their 10% and 90% points. Its count includes its share of the bonds, so a formally empty shell has one too.", "Energies are from the Fermi level, and states are counted down to −12 eV. A shell may have gaps between its marks, so its centre is a mean and needn't be a level. Weight in a distant band can pull a mark far out, and the centre too.", "Densities of states are of both spins, and are converged to about 5%, except beside narrow peaks and in dips. Those at the Fermi level are averaged over about 0.1 eV, so beside a steep edge they take in its tail.", "The rest of the states lies in shells that aren't named, such as most elements' outer s, or in no orbital, as between the atoms. Most metals' empty p shells aren't projected on, so their neighbours' counts and shares take in part of that weight.", "The empty d shell of Sr is projected on for the shares, and not for the counts.", "The d shell of Sr is wide enough to take in part of the neighbours' states, so its weight at the Fermi level can be too high.", "These states are calculated without spin–orbit coupling, which would split Au 5d and Pt 5d."], "structure": {"cell": {"a": 5.339, "b": 16.015, "c": 7.582}, "sites": [["Sr", "4k", 0, 0, 0.2426], ["Sr", "8n", 0, 0.3367, 0.2471], ["Pt", "2b", 0.5, 0, 0], ["Au", "2c", 0.5, 0, 0.5], ["Au", "4i", 0, 0.1697, 0], ["Au", "4j", 0, 0.1672, 0.5]], "relaxed_in": "r²SCAN", "starting_structure": "a calculated one from the Alexandria database"}, "values": {"filled_shells": {"Pt 5d": {"electrons_per_atom": 9.6, "centre_eV": -2.59, "lower_mark_eV": -3.0, "upper_mark_eV": -2.2}, "Au 5d": {"electrons_per_atom": 9.9, "centre_eV": -4.67, "lower_mark_eV": -5.1, "upper_mark_eV": -4.2}}, "states_at_the_fermi_level_per_eV_per_atom": 0.62, "mean_states_per_eV_per_atom_in_ranges_from_the_fermi_level": {"−1.5 to 0 eV": 0.27, "−0.3 to 0 eV": 0.59, "0 to 0.3 eV": 0.66, "0 to 1.5 eV": 0.58}, "shares_at_the_fermi_level_percent": {"Sr 4d": 64, "Au 5d": 3, "Pt 5d": 2, "the rest": 31}, "states_at_the_fermi_level_per_eV_per_atom_of_its_element": {"Sr 4d": 0.8, "Pt 5d": 0.13, "Au 5d": 0.044}}, "ground_state": {"method": "r²SCAN", "program": "our DFT code", "energy_above_hull_meV_per_atom": 65, "magnetic_order": "none"}, "notes_on_the_results": {"notes": ["Within 1.5 eV of the Fermi level the density of states, per eV and atom and averaged over about 0.1 eV, is highest (0.70) at +0.35 eV. Within 1.5 eV of the Fermi level it is lowest (0.077) at the lower end of that range."]}, "run_times": {"this_property": ["Our DFT code, r²SCAN single point with density of states, 2 runs (12 atoms, 245 k-points, 1,521-point k-mesh for the density of states): 44 to 54 s each on 16 vCPUs (AMD EPYC).", "Of these, the runs added for the analysis of the shells (methods run: r²SCAN) used 14 vCPU-minutes.", "Of these, the runs added for the analysis of the Fermi level (methods run: r²SCAN) used 12 vCPU-minutes.", "A calculation may also rest on runs that weren't added for it."]}}